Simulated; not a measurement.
{"material": "amorphous Sn₄₇Ga₂₅Zn₂₃In₅ oxide", "nominal_atomic_percent": {"Ga": 9.54, "In": 1.91, "O": 61.83, "Sn": 17.94, "Zn": 8.78}, "how_its_cells_were_made": "The learned potential PET-MAD-S 1.6 cooled 6 melts of about 101 atoms (starting temperature 3300 to 3800 K) at 72 to 83 K/ps, with its pressure corrected to DFT's, to 45% of their starting temperature, and then to 300 K in a few ps. VASP, in r²SCAN+rVV10 without spin, then relaxed each glass's atoms and volume at 0 K. Springs kept the hot anions from pairing. So fast a quench leaves more disorder than a real glass has, and the composition may really crystallise or unmix.", "cell": "Number 5 of 6. One cell's values scatter about the glass's.", "atoms_in_the_cell": {"Ga": 10, "In": 2, "O": 63, "Sn": 18, "Zn": 9}, "structure": {"method": "A learned potential's quench, last relaxed in r²SCAN+rVV10 by our DFT code.", "cubic_cell_side_angstrom": 10.656, "positions_angstrom": {"Ga": [[7.74, 8.3, 5.89], [8.7, 9.21, 9.05], [7.96, 2.25, 6.78], [6.73, 4.14, 1.01], [2.41, 3.01, 2.37], [8.29, 6.77, 0.54], [8.57, 4.58, 8.84], [3.29, 5.96, 7.59], [10.41, 3.52, 0.45], [5.44, 0.83, 1.98]], "In": [[0.83, 6.19, 9.75], [0.41, 3.1, 5.79]], "O": [[7.8, 6.44, 9.43], [6.48, 7.14, 6.75], [10.12, 5.51, 8.19], [5.06, 1.38, 3.79], [5.46, 7.63, 0.08], [1.05, 10.32, 4.53], [6.84, 9.14, 8.87], [1.77, 6.95, 7.99], [6.29, 9.63, 5.95], [8.94, 9.04, 7.19], [3.65, 3.76, 3.74], [3.82, 9.25, 4.53], [5.02, 3.47, 6.27], [9.82, 2.99, 9.41], [3.22, 2.62, 0.75], [4.15, 0.72, 6.65], [8.77, 2.96, 1.26], [2.08, 1.8, 8.72], [1.78, 4.86, 2.55], [0.87, 0.57, 10.65], [2.54, 9.38, 9.91], [4.32, 8.57, 7.78], [8.8, 9.66, 4.7], [4.48, 2.77, 9.08], [2.65, 4.3, 8.01], [4.72, 0.17, 9.48], [0.83, 9.63, 2.13], [7.27, 5.81, 1.78], [10.15, 2.04, 4.25], [3.92, 0.11, 1.28], [9.81, 5.52, 0.62], [6.86, 1.26, 7.84], [4.99, 5.66, 8.31], [7.46, 2.11, 4.94], [9.43, 4.69, 3.51], [8.91, 6.73, 5.57], [0.8, 10.34, 7.66], [7.22, 3.86, 9.92], [0.59, 2.6, 1.84], [1.5, 7.07, 3.71], [0.83, 8.19, 5.99], [9.81, 1.76, 6.91], [9.13, 0.42, 2.3], [6.5, 1.48, 0.66], [7.01, 7.86, 3.93], [6.45, 10.05, 2.78], [7.9, 4.03, 7.19], [1.03, 5.06, 5.52], [2.23, 2.28, 5.82], [3.1, 6.14, 10.25], [1.32, 4.29, 10.45], [4.92, 4.64, 0.75], [4.45, 6.34, 3.19], [10.25, 8.26, 9.54], [3.59, 8.35, 1.92], [6.6, 4.97, 4.76], [9.38, 7.33, 2.88], [6.69, 3.25, 2.68], [1.08, 7.31, 0.92], [9.11, 0.28, 9.57], [3.66, 6.37, 5.83], [2.36, 1.32, 3.16], [8.35, 8.6, 0.8]], "Sn": [[0.03, 6.5, 6.56], [6.03, 7.28, 8.78], [2.98, 0.9, 10.31], [7.95, 6.06, 3.8], [3.34, 4.13, 10.04], [8.34, 9.18, 2.74], [2.21, 8.88, 3.41], [0.22, 6.12, 2.33], [0.07, 1.27, 8.78], [8.62, 2.83, 3.24], [5.52, 3.3, 4.34], [10.41, 9.84, 6.02], [5.53, 10.35, 7.72], [3.52, 2.55, 7.31], [0.44, 0.85, 2.87], [2.84, 5.56, 4.21], [0.78, 9.17, 0.18], [4.21, 6.49, 1.21]], "Zn": [[3.27, 0.8, 4.83], [6.54, 0.31, 4.63], [6.24, 5.07, 6.73], [2.26, 8.91, 7.96], [8.39, 1.13, 0.51], [4.44, 9.25, 0.1], [4.74, 8.04, 5.92], [5.2, 8.44, 3.24], [6.26, 2.16, 9.5]]}}, "density": {"method": "The volume that VASP's r²SCAN+rVV10 gave after the learned potential's quench.", "known_error": "It was 4% from the measured density (root mean square) in 45 oxide glasses and dense films.", "g_per_cm3": 6.4}, "thermal_conductivity": {"method": "Calculated by the harmonic theory of Allen and Feldman, in r²SCAN+rVV10 without spin, by our plane-wave PAW DFT code. That relaxed the cell's atoms again at its volume, to 0.003 eV/Å, and found its force constants by perturbation theory, at 500 eV and Γ. They were interpolated to 4×4×4 wavevectors, with the long-ranged forces of the Born charges. A mode's diffusivity sums its couplings to the others by the heat flux, and we gave that sum's delta function a Gaussian's standard deviation of 1 meV, which is four spacings of the lower half of the modes. The modes have Bose–Einstein statistics, and the structure is frozen at every temperature. Anharmonicity, the long free paths of sound waves, any electrons' heat and a film's interfaces are left out.", "known_error": "It usually reads low, and it failed its check on films. For about 55 bulk oxide glasses at room temperature, it gave a median 0.8 of the measured value, and 0.65 to 1.1 for eight in ten. About a quarter of those were measured as diffusivities, which we multiplied by our own heat capacities. For 19 oxide and nitride films the median was 0.8 too, but that range was 0.5 to 1.6, and it predicted the changes between one laboratory's films no better than assuming none. In–Zn and In–Ga–Zn oxides read 0.45 to 0.75, and no oxide of Hf or Zr could be checked. Other temperatures are nearly unchecked, and the cold values can be much lower still, as Si₃N₄'s was at 100 K.", "at_300_k_w_per_m_k": 0.884, "along_x_y_and_z_at_300_k_w_per_m_k": [0.813, 0.924, 0.915], "by_temperature_w_per_m_k": {"100 K": 0.474, "150 K": 0.636, "200 K": 0.749, "250 K": 0.828, "300 K": 0.884, "400 K": 0.953, "500 K": 0.991, "600 K": 1.01}}, "dielectric_response": {"method": "Perturbation theory in r²SCAN+rVV10 by our DFT code, on a shifted 2×2×2 mesh, with the ions' part from the harmonic modes at Γ. One soft mode can dominate that part in a cell.", "known_error": "These weren't themselves checked against measurements. In 356 oxide cells both constants were a median 2% above those of a method in VASP, whose static constant erred by about 25% against measured oxides. That one was 1.6 to 1.8 times too high for five of nine films with much La or Zr, and only 0.4 to 0.6 of the four highest measured constants, those of Nb₂O₅, SrTa₂O₆, LaLuO₃ and a bismuth borate.", "electronic_dielectric_constant": 4.31, "static_dielectric_constant": 15.4, "mean_born_charges_e": {"Ga": 3.14, "In": 3.3, "O": -2.08, "Sn": 4.05, "Zn": 2.26}}, "run_times": ["r²SCAN+rVV10 relaxation, perturbation theory with a field and Allen–Feldman sums in our DFT code (102 atoms): 566 s on 16 vCPUs (AMD EPYC)."]}